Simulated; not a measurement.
{"formula": "Ca2ScPt4Ga3", "space_group": "P-4m2", "property": "relaxed structure and formation energy", "method": {"name": "r²SCAN", "program": "our DFT code", "known_error": "On alloys and other crystals with few anions or none in our tests, it missed measured formation enthalpies by 0.05 eV per atom and volumes by 1.5% on average. Its competing phases and elements may have used any of our builds. Put on one zero, their energies agreed within 0.13 meV per atom in nine of ten, but about one magnetic run in fifty ended in another state."}, "notes": ["A learned potential took the relaxation's first steps, and DFT finished it. No distortion of lower symmetry was looked for, except any that an order of spins or orbitals brings, so the crystal may be unstable against one.", "The values with spin–orbit coupling rest on a further run, with no atom moved. All the others leave it out. In our tests on six compounds, our DFT code and VASP differed by 0.01 eV per atom on average in the coupling's effect on the formation energy.", "The hull is built from a list of measured and predicted phases of these elements, in the same method. Most of those were relaxed by a learned potential and then loosely by DFT, which in a few left the potential's cell as it was.", "In our tests the cohesive energies of 22 transition metals missed by 0.4 eV per atom on average, and a compound carries its elements' errors in proportion.", "The states at the Fermi level are averaged over about 0.1 eV.", "A label such as Pt1 counts that element's sites, in the structure's order.", "The formation energy is relative to fcc Ca, hcp Sc (ferromagnetic in r²SCAN, unlike the real metal; the moments lower that metal by about 40 meV per Sc atom), fcc Pt and α-Ga.", "Our list of phases has no other structure of this formula, so none was compared."], "values": {"formation_energy_eV_per_atom": -1.022, "energy_above_hull_meV_per_atom": 31, "cohesive_energy_eV_per_atom": 4.97, "band_gap_eV": 0.0, "states_at_fermi_level_per_eV_per_atom": 0.4, "unenhanced_sommerfeld_coefficient_mJ_per_K2_per_mol_of_atoms": 0.95, "density_g_per_cm3": 9.63, "volume_Å3_per_atom": 19.22, "magnetic_order": "none", "formation_energy_with_spin_orbit_eV_per_atom": -1.001, "band_gap_with_spin_orbit_eV": 0.0, "states_at_fermi_level_with_spin_orbit_per_eV_per_atom": 0.4, "dimensions_of_bonding": 3, "is_polar": false, "nearest_neighbours_Å": {"Pt–Ga": 2.5, "Sc–Pt": 2.65, "Ca–Ga": 3.16}, "neighbours": {"Ca": "6 Ga (4 at 3.16 and 2 at 3.61 Å), 8 Pt (4 at 3.20 and 4 at 3.36 Å) and 2 Sc at 3.61 Å", "Sc": "4 Pt at 2.65 Å, 4 Ga at 2.93 Å and 4 Ca at 3.61 Å", "Pt1 and Pt2": "4 Ga at 2.53 Å, 4 Pt at 2.93 Å and 4 Ca at 3.36 Å [distorted cuboctahedron]", "Pt3": "3 Ga (1 at 2.50 and 2 at 2.65 Å), 2 Sc at 2.65 Å and 4 Ca at 3.20 Å", "Ga1": "4 Pt at 2.65 Å, 4 Sc at 2.93 Å and 4 Ca at 3.61 Å", "Ga2": "5 Pt (1 at 2.50 and 4 at 2.53 Å) and 4 Ca at 3.16 Å"}, "lowest_mixture_of_other_formulas": [{"formula": "Ca2Pt2Ga", "space_group": "C2/c", "share_of_atoms": 0.4, "formation_energy_eV_per_atom": -1.052, "structure_is_from": "the Materials Project"}, {"formula": "Sc4Pt7Ga6", "space_group": "Im-3m", "share_of_atoms": 0.34, "formation_energy_eV_per_atom": -1.093, "structure_is_from": "Alexandria"}, {"formula": "CaPt2Ga2", "space_group": "P4/nmm", "share_of_atoms": 0.2, "formation_energy_eV_per_atom": -0.955, "structure_is_from": "OQMD"}, {"formula": "ScPtGa", "space_group": "Pnma", "share_of_atoms": 0.06, "formation_energy_eV_per_atom": -1.152, "structure_is_from": "the Materials Project"}], "energy_above_that_mixture_meV_per_atom": 31}, "structure": {"cell": {"a": 4.139, "c": 11.218}, "sites": [["Ca", "2g", 0, 0.5, 0.2637], ["Sc", "1a", 0, 0, 0], ["Pt", "1c", 0.5, 0.5, 0.5], ["Pt", "1d", 0, 0, 0.5], ["Pt", "2g", 0, 0.5, 0.8523], ["Ga", "1b", 0.5, 0.5, 0], ["Ga", "2g", 0, 0.5, 0.6293]], "relaxed_in": "r²SCAN", "before_relaxation": {"source": "a calculated one from the Alexandria database", "space_group": "P-4m2", "cell": {"a": 4.157, "c": 11.38}, "sites": [["Ca", "2g", 0, 0.5, 0.2626], ["Sc", "1a", 0, 0, 0], ["Pt", "1c", 0.5, 0.5, 0.5], ["Pt", "1d", 0, 0, 0.5], ["Pt", "2g", 0, 0.5, 0.8524], ["Ga", "1b", 0.5, 0.5, 0], ["Ga", "2g", 0, 0.5, 0.6309]]}}, "notes_on_the_results": {"notes": ["No lower state came from starting with parallel spins."]}, "run_times": {"relaxation_and_ground_state": ["The learned potential PET-MAD, first guess at the structure, which DFT may not use (10 atoms): 13 s on 4 vCPUs (AMD EPYC).", "Our DFT code, r²SCAN single point, 5 runs (10 atoms): from 14 s (196 k-points, light settings) to 29 s (432 k-points) on 4 vCPUs, summing to 1.9 min.", "Our DFT code, r²SCAN relaxation (10 atoms, 196 k-points, 5 steps): 36 s on 4 vCPUs (Intel Xeon).", "Our DFT code, r²SCAN relaxation (10 atoms, 432 k-points, 4 steps): 14 s on 16 vCPUs (AMD EPYC).", "Our DFT code, r²SCAN single point with band energies (10 atoms, 256 k-points, bands at 115 k-points): 18 s on 16 vCPUs (AMD EPYC).", "Our DFT code, r²SCAN single point with density of states (10 atoms, 147 k-points, 1,176-point k-mesh for the density of states): 15 s on 16 vCPUs (AMD EPYC).", "Our DFT code, r²SCAN+SOC single point with density of states (10 atoms, 147 k-points, 1,176-point k-mesh for the density of states): 44 s on 16 vCPUs (AMD EPYC).", "Together these used 35 vCPU-minutes."]}}